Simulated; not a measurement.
{"formula": "Li3NpS3", "space_group": "R-3", "property": "magnetic ground state among collinear orders", "method": {"name": "r²SCAN", "program": "dft", "known_error": "On compounds of Ce, Yb and the actinides in our tests, it told rightly whether a magnet has a net moment or is an antiferromagnet in 29 of 41, and gave moments to 30 of 43 that have no magnetic order."}, "notes": ["The moments are spins alone, and a site's is that within a sphere whose radius is about 0.4 of its atom's shortest bond.", "The values with spin–orbit coupling rest on a further run, with no atom moved and the spins started along c. All the others leave it out. A small change in an actinide's spin doesn't show that the coupling matters little.", "A partly filled 5f shell has several states in r²SCAN, and a calculation can end in one that is up to 0.1 eV per atom above the lowest, with another gap and another ranking of the magnetic orders.", "The moments on neptunium are the spins alone, without the orbital moment, which opposes the spin and is usually as large or larger. The real moments on neptunium, and their order, may be quite different, or they may vanish.", "The fillings of the 5f orbitals in these states weren't compared, so some of the difference between them may not be a coupling of the spins.", "r²SCAN puts the filled 5f levels of neptunium too high and the empty ones too low, so the real gap may be much wider than r²SCAN's.", "With spin–orbit coupling a gap in r²SCAN is usually too narrow, so it needn't be nearer the real one than the gap without."], "caution": "Some of these results are doubtful; see the notes after them.", "values": {"magnetic_order": "antiferromagnetic", "kind_of_order_is_decided_in_this_method": true, "net_moment_μB_per_formula_unit": 0.0, "site_moments_μB": {"Np": [3.66, -3.66]}, "with_spin_orbit": {"sizes_of_spin_moments_μB": {"Np": 3.52}}, "without_it_on_the_same_k_points": {"sizes_of_spin_moments_μB": {"Np": 3.66}}, "list_of_orders": [{"order": "the ground state's order (spins opposed in 1/3 of the Np–Np pairs at 4.09 Å and all at 6.55 Å)", "energy_meV_per_magnetic_atom": -55}, {"order": "spins opposed in 1/3 of the Np–Np pairs at 4.09 Å and none at 6.55 Å", "energy_meV_per_magnetic_atom": -54}, {"order": "spins opposed in 2/3 of the Np–Np pairs at 4.09 Å and all at 6.55 Å", "energy_meV_per_magnetic_atom": -53}, {"order": "spins opposed in 2/3 of the Np–Np pairs at 4.09 Å and none at 6.55 Å", "energy_meV_per_magnetic_atom": -52}, {"order": "parallel spins", "energy_meV_per_magnetic_atom": 0}, {"order": "spins opposed in all of the Np–Np pairs at 4.09 Å and none at 6.55 Å", "energy_meV_per_magnetic_atom": 1.6}]}, "structure": {"cell": {"a": 7.074, "c": 19.735}, "sites": [["Li", "18f", 0.01, 0.3066, 0.1228], ["Np", "6c", 0, 0, 0.3335], ["S", "18f", 0.0039, 0.363, 0.9145]], "relaxed_in": "r²SCAN", "starting_structure": "a calculated one from the Alexandria database"}, "ground_state": {"method": "r²SCAN", "program": "dft", "energy_above_hull_meV_per_atom": 34}, "notes_on_the_results": {"notes": ["By their coarse meshes of k-points, the list's energies can be several meV off.", "Spins are opposed in 1/3 of the Np–Np pairs at 4.08 Å. The spins form (012) layers 1.7 to 3.5 Å apart, two up and two down.", "This is the lowest state found from eight collinear starts. The list's distances and energies, per Np, are from rougher runs with fewer k-points, on the structure relaxed from parallel spins. With the two compared states relaxed and with the full k-points, this state lies 57 meV per Np below parallel spins. The list leaves out further states, from −0.5 up."]}}